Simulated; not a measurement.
{"material": "amorphous B₀.₇Si₀.₃O₁N₀.₄₃ on Si", "family": "amorphous insulators on silicon, germanium and other cubic channels", "design": {"channel": "Si", "host": "B", "guest": "Si", "share": 0.3, "nitrogen": 0.3}, "what": "one cell of amorphous B₀.₇Si₀.₃O₁N₀.₄₃", "formula": "B37N23O53Si16", "method": "Quenched from the melt with the learned potential PET-MAD, which also gave the vibrations, and relaxed with its cell in r²SCAN (our DFT code). The gap with vibrations is from one snapshot, so its difference from the gap at rest is noisy. A gap is at Γ. It passes over one filled level for every 20 anions, and up to as many empty ones that are spread over fewer than ten atoms. The optical permittivity is from r²SCAN in VASP.", "check_against_measurements": {"summary": "This method failed its check, against internal photoemission from one group on 12 channels and photoemission from seven groups on silicon. Between channels, a change in the insulator's conduction edge over the channel's valence edge was 0.68 eV off (root mean square), where 0.5 was allowed and predicting no change gives 0.70. A change of insulator was 0.69 eV off for electrons, against 0.64, and 0.87 for holes, against 0.92. Without silica, both were about twice as far off as predicting no change. Against internal photoemission, the conduction edges of insulators other than silica lay 0.5 eV too low on silicon, on average, and 0.5 eV too high on germanium. Barriers for holes were 0.7 eV too high on average, and Al₂O₃'s and HfO₂'s on silicon 0.9 to 2.3 eV too high. Nine of the alloy channels weren't compared, SiGe among them. The channel's gap, which the barrier for electrons subtracts, is unchecked, as are the density, the permittivity and the bonds.", "properties": {}}, "caveats": ["By our own rule, a cell is partly crystallised if its cations' strongest Bragg peak is over half a perfect crystal's. Glassy ones have 0.15 to 0.4 of it, and some lie between.", "The hybrid's gaps of these glasses can miss those of real films by about 2 eV either way. Silica's is 9.9 eV against a measured 8.9 (Afanas'ev and Stesmans, 2000)."], "quench_ps": 13.8, "partly_crystallised": false, "density_g_cm3": 1.746, "optical_permittivity_zz": 2.248, "gap_ev": {"r2scan": 5.251, "hse06": 6.11, "dielectric_dependent_pbe0": 8.598, "dielectric_dependent_pbe0_with_vibrations": 8.111}, "cations": {"B": {"anions_around": 2.865, "median_bond_angstrom": 1.378}, "Si": {"anions_around": 4.0, "median_bond_angstrom": 1.628}}, "largest_force_left_ev_angstrom": 0.027, "structure_from_learned_potential": {"lattice_angstrom": [[12.409, 0.0, 0.0], [0.0, 12.409, 0.0], [0.0, 0.0, 12.409]], "sites_fractional": [["O", 0.1371, 0.1714, 0.0997], ["Si", 0.7428, 0.1933, 0.9734], ["O", 0.5489, 0.244, 0.2586], ["B", 0.7278, 0.0182, 0.8364], ["O", 0.7272, 0.4941, 0.0299], ["O", 0.2736, 0.7137, 0.2987], ["O", 0.3023, 0.774, 0.117], ["O", 0.6154, 0.9101, 0.4519], ["B", 0.3076, 0.4157, 0.7943], ["B", 0.8232, 0.145, 0.5777], ["O", 0.9146, 0.759, 0.8471], ["O", 0.0667, 0.3516, 0.2005], ["N", 0.0716, 0.4544, 0.5699], ["O", 0.9421, 0.8209, 0.2862], ["Si", 0.5611, 0.954, 0.3404], ["O", 0.1397, 0.2593, 0.6473], ["B", 0.2889, 0.4742, 0.4681], ["O", 0.0617, 0.1833, 0.8575], ["B", 0.8798, 0.1152, 0.3915], ["B", 0.5151, 0.1942, 0.359], ["B", 0.7117, 0.385, 0.6453], ["B", 0.2628, 0.8434, 0.7111], ["Si", 0.4424, 0.5551, 0.9102], ["B", 0.7965, 0.5604, 0.9781], ["B", 0.5032, 0.5754, 0.3843], ["B", 0.3145, 0.3091, 0.2106], ["N", 0.9482, 0.5327, 0.4676], ["B", 0.8737, 0.6737, 0.9014], ["Si", 0.6264, 0.4115, 0.0095], ["B", 0.6745, 0.3091, 0.8156], ["O", 0.871, 0.176, 0.4833], ["N", 0.1919, 0.1615, 0.4841], ["O", 0.1794, 0.8962, 0.6937], ["O", 0.98, 0.8976, 0.5221], ["B", 0.8794, 0.8821, 0.564], ["O", 0.0889, 0.4238, 0.3687], ["O", 0.9453, 0.1787, 0.1566], ["O", 0.3023, 0.0235, 0.3935], ["N", 0.765, 0.7962, 0.1604], ["B", 0.2355, 0.7625, 0.2061], ["Si", 0.8959, 0.873, 0.7795], ["N", 0.0841, 0.074, 0.6425], ["N", 0.4959, 0.0689, 0.3499], ["O", 0.4076, 0.3655, 0.2221], ["B", 0.6693, 0.1452, 0.6979], ["B", 0.7187, 0.8755, 0.4486], ["B", 0.1568, 0.1295, 0.8714], ["B", 0.7523, 0.7382, 0.06], ["O", 0.7356, 0.5752, 0.4817], ["Si", 0.8253, 0.7584, 0.2786], ["O", 0.5941, 0.2279, 0.4402], ["O", 0.4782, 0.6501, 0.8169], ["O", 0.5429, 0.4781, 0.9314], ["O", 0.6257, 0.2275, 0.7606], ["O", 0.7718, 0.4379, 0.354], ["N", 0.5487, 0.4831, 0.3989], ["O", 0.4784, 0.819, 0.0004], ["O", 0.6831, 0.0448, 0.7386], ["O", 0.8621, 0.2016, 0.9194], ["Si", 0.176, 0.3804, 0.6177], ["B", 0.0194, 0.9732, 0.4509], ["O", 0.229, 0.4399, 0.7205], ["B", 0.9654, 0.5022, 0.5808], ["B", 0.3898, 0.0915, 0.3849], ["Si", 0.8635, 0.4589, 0.781], ["O", 0.9546, 0.0354, 0.3851], ["N", 0.9956, 0.9651, 0.7601], ["O", 0.8951, 0.5077, 0.6641], ["N", 0.6729, 0.3062, 0.9315], ["B", 0.2053, 0.0533, 0.4366], ["N", 0.8518, 0.5575, 0.8728], ["O", 0.6244, 0.928, 0.0613], ["O", 0.6571, 0.7508, 0.0017], ["O", 0.8791, 0.0969, 0.6596], ["N", 0.83, 0.6673, 0.0117], ["N", 0.7111, 0.1708, 0.593], ["O", 0.7017, 0.0801, 0.9247], ["O", 0.9461, 0.3629, 0.8119], ["B", 0.4829, 0.7489, 0.2804], ["O", 0.7948, 0.9313, 0.8433], ["N", 0.2685, 0.3745, 0.5123], ["N", 0.2959, 0.5683, 0.4292], ["B", 0.6582, 0.2483, 0.5194], ["B", 0.2319, 0.2016, 0.0538], ["O", 0.1277, 0.9757, 0.4367], ["O", 0.8203, 0.0066, 0.1343], ["B", 0.1379, 0.1642, 0.5894], ["O", 0.7442, 0.1966, 0.1036], ["O", 0.3064, 0.2585, 0.1104], ["N", 0.7369, 0.3918, 0.7512], ["N", 0.3952, 0.206, 0.4018], ["Si", 0.0395, 0.256, 0.1181], ["B", 0.3083, 0.2453, 0.8767], ["B", 0.5107, 0.3264, 0.2011], ["O", 0.7515, 0.7958, 0.3786], ["Si", 0.8287, 0.1296, 0.1789], ["O", 0.3394, 0.5039, 0.854], ["B", 0.5865, 0.834, 0.02], ["B", 0.3342, 0.6527, 0.3654], ["B", 0.1304, 0.3606, 0.289], ["N", 0.2333, 0.309, 0.298], ["N", 0.4525, 0.6717, 0.3652], ["N", 0.6822, 0.3671, 0.5444], ["Si", 0.9716, 0.2675, 0.8973], ["B", 0.414, 0.7167, 0.7717], ["O", 0.665, 0.9692, 0.262], ["N", 0.3495, 0.7839, 0.7255], ["B", 0.1141, 0.9932, 0.7335], ["N", 0.3532, 0.3125, 0.8123], ["N", 0.2456, 0.1792, 0.9395], ["O", 0.4972, 0.7066, 0.1794], ["Si", 0.6728, 0.464, 0.4401], ["O", 0.0113, 0.3214, 0.0087], ["B", 0.9783, 0.0523, 0.6824], ["Si", 0.2761, 0.263, 0.4256], ["O", 0.863, 0.8299, 0.6594], ["O", 0.813, 0.1399, 0.3074], ["Si", 0.7184, 0.927, 0.153], ["B", 0.0454, 0.4682, 0.4554], ["O", 0.4861, 0.8559, 0.2951], ["O", 0.4036, 0.6197, 0.0138], ["B", 0.0372, 0.8094, 0.2433], ["Si", 0.8344, 0.5492, 0.3954], ["Si", 0.4177, 0.7319, 0.0783], ["O", 0.791, 0.9244, 0.5138], ["N", 0.1295, 0.799, 0.2025], ["O", 0.8475, 0.6313, 0.2944], ["O", 0.1796, 0.0383, 0.8192], ["O", 0.5712, 0.3744, 0.1192]]}, "structure_after_r2scan": {"lattice_angstrom": [[12.601, 0.022, 0.128], [0.022, 12.228, 0.323], [0.128, 0.323, 12.477]], "sites_fractional": [["O", 0.1377, 0.1688, 0.1004], ["Si", 0.7456, 0.1943, 0.9781], ["O", 0.5515, 0.2418, 0.2688], ["B", 0.7364, 0.0174, 0.8503], ["O", 0.716, 0.4939, 0.0322], ["O", 0.273, 0.7326, 0.2666], ["O", 0.2975, 0.7818, 0.0819], ["O", 0.6184, 0.8844, 0.4475], ["B", 0.3157, 0.4318, 0.7821], ["B", 0.826, 0.1416, 0.5782], ["O", 0.9215, 0.7553, 0.8524], ["O", 0.0625, 0.3384, 0.2054], ["N", 0.0709, 0.4463, 0.5699], ["O", 0.9467, 0.8131, 0.2663], ["Si", 0.5596, 0.9467, 0.3456], ["O", 0.1619, 0.259, 0.6547], ["B", 0.2728, 0.477, 0.4425], ["O", 0.0619, 0.1886, 0.8625], ["B", 0.8795, 0.1098, 0.3902], ["B", 0.5174, 0.1912, 0.3718], ["B", 0.7114, 0.3863, 0.6481], ["B", 0.2741, 0.8583, 0.7247], ["Si", 0.4509, 0.5641, 0.897], ["B", 0.789, 0.5582, 0.98], ["B", 0.4868, 0.5804, 0.3844], ["B", 0.3105, 0.3058, 0.2081], ["N", 0.9391, 0.5028, 0.4657], ["B", 0.8734, 0.6704, 0.9063], ["Si", 0.6214, 0.409, 0.0069], ["B", 0.6791, 0.3112, 0.8176], ["O", 0.8695, 0.1695, 0.4793], ["N", 0.196, 0.1619, 0.4904], ["O", 0.1853, 0.9005, 0.7077], ["O", 0.9753, 0.9043, 0.5322], ["B", 0.8743, 0.8874, 0.5728], ["O", 0.0746, 0.373, 0.3849], ["O", 0.9465, 0.1647, 0.1566], ["O", 0.3047, 0.0207, 0.4077], ["N", 0.7601, 0.7886, 0.1617], ["B", 0.2311, 0.7754, 0.1722], ["Si", 0.9008, 0.8754, 0.7906], ["N", 0.0885, 0.078, 0.6495], ["N", 0.4995, 0.063, 0.3701], ["O", 0.4052, 0.3547, 0.2229], ["B", 0.6789, 0.1449, 0.7063], ["B", 0.7246, 0.8651, 0.4465], ["B", 0.1571, 0.1359, 0.8751], ["B", 0.7511, 0.735, 0.0616], ["O", 0.7345, 0.5728, 0.4824], ["Si", 0.8309, 0.7515, 0.2738], ["O", 0.5939, 0.2258, 0.4509], ["O", 0.4994, 0.6657, 0.8114], ["O", 0.5426, 0.4772, 0.9238], ["O", 0.6346, 0.2284, 0.765], ["O", 0.7538, 0.435, 0.357], ["N", 0.539, 0.4933, 0.4122], ["O", 0.4859, 0.8253, 0.9843], ["O", 0.6932, 0.0428, 0.7517], ["O", 0.8631, 0.2052, 0.9224], ["Si", 0.1841, 0.3847, 0.6155], ["B", 0.0202, 0.9754, 0.4552], ["O", 0.2382, 0.4532, 0.7074], ["B", 0.9665, 0.4959, 0.58], ["B", 0.3932, 0.0877, 0.4], ["Si", 0.8642, 0.465, 0.7806], ["O", 0.9593, 0.035, 0.3824], ["N", 0.0, 0.9662, 0.769], ["O", 0.9031, 0.5193, 0.6653], ["N", 0.6739, 0.3068, 0.9327], ["B", 0.2075, 0.0529, 0.4466], ["N", 0.8453, 0.5572, 0.875], ["O", 0.6212, 0.9263, 0.065], ["O", 0.6601, 0.7525, 0.0016], ["O", 0.8852, 0.0964, 0.66], ["N", 0.8273, 0.662, 0.0153], ["N", 0.7169, 0.1697, 0.5989], ["O", 0.7077, 0.0795, 0.9347], ["O", 0.9493, 0.3699, 0.8136], ["B", 0.4663, 0.7549, 0.2715], ["O", 0.8037, 0.9306, 0.8617], ["N", 0.2687, 0.3798, 0.503], ["N", 0.2617, 0.5664, 0.3863], ["B", 0.6576, 0.247, 0.5271], ["B", 0.229, 0.2071, 0.0521], ["O", 0.1276, 0.9782, 0.4446], ["O", 0.8163, 0.9998, 0.1377], ["B", 0.1469, 0.1669, 0.5965], ["O", 0.7476, 0.1965, 0.1074], ["O", 0.2997, 0.2667, 0.1058], ["N", 0.7423, 0.3954, 0.7508], ["N", 0.3983, 0.2041, 0.4117], ["Si", 0.0377, 0.2487, 0.1204], ["B", 0.3073, 0.256, 0.8754], ["B", 0.5081, 0.3186, 0.2035], ["O", 0.7709, 0.7948, 0.3772], ["Si", 0.8284, 0.1221, 0.1809], ["O", 0.3537, 0.5234, 0.8294], ["B", 0.5892, 0.836, 0.0162], ["B", 0.3148, 0.6554, 0.336], ["B", 0.1239, 0.3378, 0.294], ["N", 0.2322, 0.302, 0.2974], ["N", 0.4298, 0.6705, 0.3524], ["N", 0.6724, 0.3673, 0.5529], ["Si", 0.9722, 0.2712, 0.9015], ["B", 0.4351, 0.7396, 0.774], ["O", 0.6584, 0.9667, 0.2612], ["N", 0.3669, 0.8101, 0.7375], ["B", 0.1166, 0.997, 0.7443], ["N", 0.3542, 0.3268, 0.8122], ["N", 0.243, 0.1878, 0.9389], ["O", 0.482, 0.7207, 0.1694], ["Si", 0.6613, 0.4673, 0.4469], ["O", 0.008, 0.3211, 0.0126], ["B", 0.9838, 0.054, 0.6864], ["Si", 0.2799, 0.263, 0.4271], ["O", 0.8567, 0.8436, 0.6736], ["O", 0.8107, 0.1304, 0.3084], ["Si", 0.7126, 0.9222, 0.1554], ["B", 0.0357, 0.4374, 0.4589], ["O", 0.4804, 0.8591, 0.295], ["O", 0.4097, 0.6237, 0.0012], ["B", 0.0382, 0.812, 0.2169], ["Si", 0.829, 0.5358, 0.3963], ["Si", 0.4158, 0.7388, 0.06], ["O", 0.7866, 0.9174, 0.515], ["N", 0.127, 0.8134, 0.167], ["O", 0.8518, 0.6223, 0.2953], ["O", 0.1795, 0.0436, 0.8269], ["O", 0.5638, 0.3659, 0.1153]]}, "run_times": ["r²SCAN and HSE06 on the channel's crystal in our DFT code (8 atoms): 26 s on 16 vCPUs (Intel Xeon).", "melt, quench and vibrations of the glass with PET-MAD, 6 runs (129 atoms): 1,791 to 3,150 s each on 4 vCPUs (AMD EPYC, Intel Xeon).", "r²SCAN relaxation of the glass in our DFT code, 6 runs (129 atoms): 196 to 467 s each on 16 vCPUs (AMD EPYC, Intel Xeon).", "levels of the glass in our DFT code, once with HSE06 and twice with dielectric-dependent PBE0, 6 runs (129 atoms): 219 to 425 s each on 16 vCPUs (AMD EPYC, Intel Xeon).", "melt and quench of the insulator on the channel with PET-MAD, 10 runs (248 atoms): 648 to 3,205 s each on 16 vCPUs (AMD EPYC, Intel Xeon).", "r²SCAN relaxation of the stack in our DFT code, 10 runs (248 atoms): 106 to 314 s each on 16 vCPUs (AMD EPYC, Intel Xeon)."]}